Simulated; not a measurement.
{"formula": "KNO3", "space_group": "Pnma", "property": "the electronic and static permittivities, Born charges and optical vibrations at Γ", "method": {"name": "the dielectric response, starting from the crystal as relaxed in HSE06", "program": "our DFT code", "run_in": "HSE06", "as_run": ["Our DFT code calculated the response to a field and the vibrations at Γ by perturbation theory in HSE06, for the relaxed crystal. The force constants come from a coarser k-mesh than usual, and are corrected by the change that r²SCAN shows between the two."], "by_quantity": ["birefringence: HSE06, of the electrons alone, at long wavelengths; in size", "refractive index: HSE06, of the electrons alone, at long wavelengths"], "in_general": "Perturbation theory gives the electronic permittivity and, except in most magnets, the Born charges. Where it can't take the ground state's functional, another stands in. Harmonic vibrations give the ions' part. Against measurements, r²SCAN's electronic permittivity was typically 5% off (HSE06's 2%), at worst 31% high or 66% low, and the top frequency 3%. Across 120 crystals, r²SCAN's static permittivity was typically 4% off below 20, and 21% above. Our DFT code gives the electrons' response and force constants. A repeat uses VASP. Our own scripts take slopes where runs give only forces or Berry phases, impose symmetry and sum rules, find the modes, and apply Gonze and Lee's formulas."}, "notes": ["Our DFT code calculated the response to a field and the vibrations at Γ by perturbation theory in HSE06, for the relaxed crystal. The force constants come from a coarser k-mesh than usual, and are corrected by the change that r²SCAN shows between the two."], "values": {"electronic_permittivity": 1.98, "static_permittivity": 4.6, "refractive_index": 1.407, "birefringence": 0.149, "lowest_optical_vibration_at_Γ_in_cm⁻¹": 55, "highest_vibration_at_Γ_without_the_longitudinal_shift_in_cm⁻¹": 1535, "highest_vibration_at_Γ_with_the_longitudinal_shift_in_cm⁻¹": 1541}, "structure": {"cell": {"a": 6.568, "b": 5.443, "c": 9.218}, "sites": [["K", "4c", 0.2458, 0.25, 0.0836], ["N", "4c", 0.0837, 0.25, 0.7458], ["O", "4c", 0.0869, 0.25, 0.6111], ["O", "8d", 0.0841, 0.0523, 0.8133]], "relaxed_in": "HSE06", "starting_structure": "a measured one from the Crystallography Open Database"}, "notes_on_the_results": {"notes": ["Electronic permittivity ε∞, with the ions held: 1.70 along a, 2.12 along b and 2.12 along c, with a mean of 1.98. Well below the gap and above the vibrations, the mean gives a refractive index of 1.407, and the birefringence is 0.149.", "Born charges in e, as means over directions: K +1.19, N +1.79 (principal values +0.25, +2.55 and +2.56), O1 −0.99 (principal values −1.81, −0.71 and −0.45), O2 −0.99 (principal values −1.82, −0.71 and −0.45).", "Static permittivity, with the ions free and the cell held: 4.39 along a, 4.83 along b and 4.70 along c, with a mean of 4.64. Of the 2.66 that the ions add to the mean, 0.88 comes from the vibration at 105 cm⁻¹ (kinetic energy 62% K and 29% O), 0.77 from that at 132 cm⁻¹ (59% K and 34% O) and 0.71 from that at 137 cm⁻¹ (60% K and 32% O). The polar vibrations' mean frequency, weighted by what each adds and taken over inverse squares, is 123 cm⁻¹. That leaves out those under 76 cm⁻¹, which together add only 0.08.", "Optical vibrations at Γ, without the longitudinal shift, run from 55 to 1535 cm⁻¹, and number 57. The lowest one's kinetic energy is 58% O, 28% K and 14% N, and the highest one's 70% N and 30% O. With the field that a long polar wave brings, the highest frequency in any direction is 1541 cm⁻¹."]}, "run_times": {"this_calculation": ["Our DFT code, HSE06 DFPT Γ-point phonons with their ground state (20 atoms, 12 k-points): 3.4 min on 16 vCPUs (Intel Xeon).", "Our DFT code, r²SCAN DFPT Γ-point phonons with their ground state, 2 runs (20 atoms): 20 s (36 k-points) and 41 s (12 k-points) on 16 vCPUs.", "Our DFT code, HSE06 single point (20 atoms, 8 k-points): 8 s on 16 vCPUs (AMD EPYC).", "Our DFT code, HSE06 DFPT permittivity and Born charges with their ground state (20 atoms, 8 k-points): 6.6 min on 16 vCPUs (Intel Xeon).", "Together these used 3.0 vCPU-hours."]}}